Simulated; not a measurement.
{"formula": "GaAlAs2", "space_group": "I-42d", "property": "second-order optical susceptibility", "method": {"name": "r²SCAN perturbation theory to third order, for the electrons at low frequency with the ions held", "program": "The DFT code, with our own scripts for the figures over directions", "known_error": "In our tests on 17 crystals with gaps over 1.5 eV in r²SCAN, a main entry was typically 15% from the one measured with infrared light and at worst 3 times it, in NaNO₂, and small entries were far rougher."}, "notes": ["The response has local fields but no excitons, and keeps r²SCAN's own gap, which is about 1.8 eV on its k-mesh, though a mesh can miss the band edges.", "d is half of χ⁽²⁾, in Voigt's notation with x, y and z along a, b and c. Symmetry, and Kleinman's at low frequency, gives the entries that aren't listed, and all change sign in the inverted crystal.", "A powder's d is Kurtz and Perry's root mean square over orientations, which ignores phase matching. The largest d is a size, without its sign.", "A direction in square brackets is a lattice vector's.", "The remaining notes are on the crystal's structure and ground state.", "The gap in r²SCAN is typically 20 to 30% too narrow, by our tests."], "structure": {"cell": {"a": 5.672, "c": 11.349}, "sites": [["Ga", "4a", 0, 0, 0], ["Al", "4b", 0, 0, 0.5], ["As", "8d", 0.2501, 0.25, 0.125]], "relaxed_in": "r²SCAN", "starting_structure": "a calculated one from the Alexandria database"}, "values": {"powder_d_pm_per_V": 45.7, "largest_d_with_pump_and_harmonic_polarised_alike_pm_per_V": 62.4, "light_polarised_for_that_d": "along [221]", "d_pm_per_V": {"d14": 54.0}, "refractive_indices_for_light_polarised": {"across c": 3.107, "along c": 3.106}, "miller_ratio_pm_per_V": 0.071}, "ground_state": {"method": "r²SCAN", "program": "dft", "energy_above_hull_meV_per_atom": 4, "magnetic_order": "none"}, "notes_on_the_results": {"notes": ["Miller's ratio is the powder's d over the cube of the mean linear susceptibility. The run bounds its own numerical error at 0.07 pm/V in an entry of d."]}, "run_times": {"this_property": ["r²SCAN DFPT Raman tensors and χ⁽²⁾ with their ground state (8 atoms, 4×4×4 k-mesh, 11×11×11 k-mesh for the density and further k-points of its own for the field's response): 4.2 min on 16 vCPUs (AMD EPYC)."]}}